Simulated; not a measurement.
{"defect": "a vacancy of O", "passivant": "N", "place": "0.7 Å into the amorphous SiO₂ from interface 2, the C face, (000-1), of 4H-SiC under SiO₂", "stack": "SiO₂ on the polar faces of 4H-SiC", "series": ["the passivants of one O vacancy (at O256, a vacancy of O) in a stack of SiO₂ on the polar faces of 4H-SiC, by the passivant"], "model": "The clean cell has 282 atoms and is 11.1 × 11.1 Å in the plane. It repeats 15 Å of 4H-SiC and 11 Å of amorphous SiO₂, with no vacuum. In the plane the 4H-SiC has r²SCAN's lattice constant (a = 3.078 Å). The film is one small, fully bonded network of about 2.2 g/cm³, which stands in for the glass. Interface 1 has 11 Si–O bonds to the film, with one C adatom on three Si. Interface 2 has eight C–Si and three C–O bonds to the film. The cell is one of 48 networks that were annealed by switching bonds under a model of springs, with eight H atoms on chosen sorts of site. The learned potential PET-MAD relaxed the lowest, and r²SCAN chose among eight for a low energy, a clean gap, a small field in the channel and a usual density. The cell was aged until 47 anneals and pushes with PET-MAD proposed nothing that r²SCAN put 0.01 eV lower. r²SCAN then relaxed its atoms and its period. A real interface has many local structures, and this is only one.", "method": "Plane-wave PAW DFT in our DFT code, with waves that fade out about a cutoff of 510 eV and end at 561, the one k-point (¼, ¼, ¼) and 0.01 eV of Gaussian smearing. The meta-GGA r²SCAN and the screened hybrid HSE06 each relaxed all the atoms, at a fixed lattice. The learned potential PET-MAD, which knows no charge, relaxed 48 starts of the bare defect and 50 with the passivant, and proposed their forms. Rough neutral single points, and then the relaxed states' orbitals, suggested which charges could be stable with the Fermi level between about -1.6 and 4.7 eV on HSE06's scale below. No charge past ±4 was tried, nor past ±2 in a cell that differs from the clean one only by an O atom or an added H. r²SCAN relaxed the likeliest forms, and any that were built by rule, with the charge +2, +1, 0, −1 or −2 when bare and +3, +2, +1, 0 or −1 with the passivant. In each charge that the bare defect or the passivated one held, it also relaxed any new form among the lowest two that another learned potential found from those forms and 32 or more distortions. For the bare and the passivated defect that search had two rounds, whose starts and forms are counted together, repeats included. The second had more and other distortions, and handed up to twice as many forms to r²SCAN. HSE06 relaxed the lowest of them, and further starts. Each charge's lowest state was then solved again with a free spin and a search for lower electronic states. A charge counts only if it stays at the defect, and its periodic images are removed by this study's own solution of Komsa and Pasquarello's model for layered dielectrics. The single points are only of the charges that HSE06 holds. So small a cell can't show a shallow level. A layer's band edges are calculated apart, in the same functional on a k-mesh, and lined up by the potential at its inner atoms. They are the bulk material's, and lack a thin layer's confinement, though a monolayer's are those of the lone sheet. A crystal's have r²SCAN's shift from spin–orbit coupling, which nothing else has, and a glass's lie in the tails of its bands. No energy has vibrations or temperature.", "known_errors": "Against 10 measured activation energies of H₂'s reaction with dangling bonds and of the H's loss, with zero-point terms, HSE06 was 0.35 eV off on average (16% of their size). That missed our marks, but beat predicting no change between like cases. The others' mean misses were: HISS 0.36 eV (17%), r²SCAN 0.39 eV (18%). At the Si and Ge of a channel, its barriers counted from H₂ in the gas were on average 0.33 eV too low (21%), and its energies to free an H atom 0.48 eV too high (18%). Some of the measured barriers count from H₂ dissolved in the oxide, which could move that first error by 0.1 eV (6%) either way. Those are all in Si, SiGe, SiC or SiO₂, and no other material's, passivant's or step's energy was checked. r²SCAN's anharmonic X–H stretches were on average 2.6% from 12 measured ones, some of them on free surfaces. That failed our check, as it did no better between like cases than predicting no change. Against 10 measured levels of dangling bonds at Si and SiC under SiO₂, HSE06 was 0.58 eV off on average (28% of the gap). That failed our check, as it did no better between like cases than predicting no change. On Si its +1/0 levels were on average 0.31 eV too low (28%), and its 0/−1 levels 0.13 eV too high (12%). On SiC those of a C adatom over a second-layer C, which may not be the measured centre, were 2.01 eV too high (62%). On the hollow site, which was tried afterwards, its +1/0 level was 0.43 eV too low (13%), and its 0/−1 level 0.92 eV too high (28%). Against 46 measured levels of main-group defects in bulk crystals, placed in the middle of such stacks' channels, HSE06 gave a value for 43, and was 0.13 eV off on average (7% of the gap). That missed our marks, but beat predicting no change between like cases. Against 24 measured levels of transition metals placed likewise, HSE06 was 0.18 eV off on average (13% of the gap). That passed our check. Against 9 measured levels in insulators, which are less surely assigned, HSE06 gave a value for 7, and was 0.54 eV off on average (8% of the insulator's calculated gap), mostly too low. That missed our marks, but beat predicting no change between like cases. Against 36 measured valence offsets at insulators, HSE06 was 0.73 eV off on average (36% of their size), mostly too low. That missed our marks, but beat predicting no change between like cases. HSE06's isotropic hyperfine couplings were a median of 22% from 9 measured ones. That missed our marks, but beat predicting no change between like cases. This stack's HSE06 barrier for holes from 4H-SiC into amorphous SiO₂, at its (0001) face, is 0.64 eV (23%) under the median of 4 laboratories' measurements, which span 1.1 eV. This stack's HSE06 barrier for electrons from the valence edge of 4H-SiC into amorphous SiO₂, at its (0001) face, is 0.72 eV (12%) under one laboratory's measurement. A 4×4 k-mesh moved r²SCAN's formation energies of seven defects by up to 0.03 eV (about 1%) in a stack on Si that is 12 Å wide, and a Si vacancy's by 0.18 eV (about 5%) in one of 11 Å. The search for forms had one round unless the method says two, and it can miss a lower one, above all in a glass. After one round, a harder search put some charge over 0.1 eV lower in r²SCAN in 18 of 70 random defects, by 0.55 eV on average (19% of those formation energies) and up to 1.3. After two, a third round did so in 8 of 50 others, by 0.47 eV on average (23% of those formation energies) and up to 1.0. A state with fewer than two unpaired electrons had our DFT code's light search for lower electronic states, and its standard one lowered none of 180 such states. In 139 defects, VASP's r²SCAN levels on the same structures differed by 0.02 eV on average (0.8% of the first layer's HSE06 gap). In 73 cases drawn at random, a wider search from another seed found a passivated form over 0.1 eV lower in r²SCAN for 21, by up to 3.44 eV (74% of its binding energy). In 69 cases, VASP's r²SCAN binding energy on the same structures differed by 0.03 eV on average (0.5%).", "notes": ["Bare: In HSE06's charge −2 one of the stack's own H atoms has left its bond (C2–H187), which makes another defect. Its energy and levels include that reaction.", "Bare: The defect may have further levels in its own layer's wider gap, since a charge whose orbital lies in the bands of 4H-SiC can't be kept on it here.", "Bare: At a level outside the gap of 4H-SiC, one of the two charges would in time give its carrier to those bands. It stays at the defect here, since this thin cell's gap is wider or its own atoms hold it.", "With the passivant: The defect may have further levels in its own layer's wider gap, since a charge whose orbital lies in the bands of 4H-SiC can't be kept on it here.", "With the passivant: In r²SCAN charge +1 has another spin than in HSE06."], "conventions": "Edges, levels and orbitals count from each functional's own valence edge of 4H-SiC, where that layer comes nearest to the bare defect. A built-in field makes that edge vary with depth, which moves any energy that changes the charge. A binding energy is what it takes to remove the passivant, and a reaction energy is negative where passivation gives energy off. An energy at an edge or at mid-gap has the Fermi level there in 4H-SiC, and each defect in its lowest held charge. Atoms keep their numbers in the clean stack, added ones follow those, and z runs across the layers. Each near atom is at its periodic image nearest the defect, so a bond may cross the cell's edge. An IAO charge is an atom's charge in our DFT code's intrinsic atomic orbitals.", "band_edges_eV": {"HSE06": {"4H-SiC": {"valence": 0.0, "conduction": 3.13}, "amorphous SiO₂": {"valence": -2.32, "conduction": 5.15}}, "HISS": {"4H-SiC": {"valence": 0.0, "conduction": 3.67}, "amorphous SiO₂": {"valence": -2.64, "conduction": 5.91}}, "TASK": {"4H-SiC": {"valence": 0.0, "conduction": 2.96}, "amorphous SiO₂": {"valence": -2.08, "conduction": 6.42}}, "r²SCAN": {"4H-SiC": {"valence": 0.0, "conduction": 2.6}, "amorphous SiO₂": {"valence": -1.89, "conduction": 4.48}}, "G₀W₀ from HSE06, in the bulk crystal, on HSE06's scale, with no like correction to the defect's levels": {"known_error": "G₀W₀'s edges aren't shown to be better than the hybrids'. It has no vertex terms or vibrations, its gap of Si is 1.41 eV, or 26% over the 1.12 measured at room temperature, and a start from r²SCAN made seven crystals' gaps 6 to 15% narrower.", "4H-SiC": {"valence": -0.68, "conduction": 3.01}}}, "binding_energy_eV": {"against a free N atom": {"with both in charge +1": {"HSE06": 5.74, "HISS": 5.5, "r²SCAN": 5.79}, "with both in charge 0": {"HSE06": 4.42, "HISS": 4.36, "r²SCAN": 4.5}, "with both in charge −1": {"HSE06": 6.33, "HISS": 6.36, "r²SCAN": 6.21}, "at the valence edge": {"HSE06": 5.08, "HISS": 5.23, "r²SCAN": 4.87}, "at mid-gap": {"HSE06": 4.42, "HISS": 4.36, "r²SCAN": 4.5}, "at the conduction edge": {"HSE06": 5.49, "HISS": 5.61, "r²SCAN": 5.43}}}, "reaction_energy_at_mid-gap_eV": {"exchanging atoms with N₂ molecules": {"HSE06": 0.49, "HISS": 0.33, "r²SCAN": 0.29}, "from NH₃, giving off 3/2 H₂": {"HSE06": 1.6, "HISS": 1.56, "r²SCAN": 1.28}}, "effect on the gap of 4H-SiC": {"bare, it is neutral across the gap; with the passivant, it has a deep level in the gap": ["HSE06", "HISS", "TASK", "r²SCAN"]}, "lowest_held_charges_as_the_Fermi_level_rises_through_that_gap": {"bare": {"HSE06": ["0"], "HISS": ["0"], "TASK": ["0"], "r²SCAN": ["0"]}, "passivated": {"HSE06": ["+1", "0", "−1"], "HISS": ["+1", "0", "−1"], "TASK": ["+1", "0", "−1"], "r²SCAN": ["+1", "0", "−1"]}}, "charge_transition_levels_eV": {"bare": {"+1/0": {"HSE06": -0.66, "HISS": -0.26, "TASK": -0.74, "r²SCAN": -0.93}, "0/−1, which are never the lowest together in HSE06": {"HSE06": 3.97, "HISS": 4.42, "TASK": 3.55, "r²SCAN": 3.38}, "0/−2": {"HSE06": 3.61, "HISS": 4.0, "TASK": 3.09, "r²SCAN": 3.09}, "−1/−2, which are never the lowest together in HSE06": {"HSE06": 3.26, "HISS": 3.58, "TASK": 2.63, "r²SCAN": 2.79}}, "passivated": {"+1/0": {"HSE06": 0.67, "HISS": 0.88, "TASK": 0.26, "r²SCAN": 0.37}, "0/−1": {"HSE06": 2.06, "HISS": 2.42, "TASK": 1.68, "r²SCAN": 1.67}}}, "agreement_of_the_functionals": {"spread_of_the_binding_energy_at_mid-gap": "0.14 eV, or 3% of HSE06's binding energy", "all_give_the_reaction_with_the_elements_one_sign": true}, "bare_at_mid-gap_in_HSE06": [{"charge": "0", "net_spin_moment_mu_B": 0, "atoms": [{"atom": "C3", "bonds_angstrom": {"Si17": 1.899, "Si18": 1.903, "Si20": 1.98, "Si214": 2.029}, "bond_angles_degrees": [93.6, 102.2, 104.2, 104.6, 107.6, 140.9], "iao_charge": -1.04, "iao_charge_in_the_clean_stack": -0.56}, {"atom": "Si214", "bonds_angstrom": {"O261": 1.603, "O271": 1.64, "O242": 1.66, "C3": 2.029}, "bond_angles_degrees": [101.3, 102.5, 103.0, 105.5, 119.4, 122.0], "iao_charge": 1.62, "iao_charge_in_the_clean_stack": 1.79}], "distances_across_the_defect_angstrom": {"C3–Si214": 2.03}, "new_bonds_angstrom": {"C3–Si214": 2.03}, "largest_move_of_a_host_atom_angstrom": {"within 5 Å": 0.52, "beyond": 0.2}, "included_correction_for_periodic_images_eV": 0.0}], "passivated_in_HSE06": [{"charge": "+1", "net_spin_moment_mu_B": 0, "atoms": [{"atom": "N283", "bonds_angstrom": {"C3": 1.316, "Si214": 1.814, "Si17": 2.064}, "bond_angles_degrees": [80.9, 122.6, 124.0], "iao_charge": -0.55}], "new_bonds_angstrom": {"C3–N283": 1.32, "Si17–N283": 2.06, "Si214–N283": 1.81}, "largest_move_of_a_host_atom_angstrom": {"within 5 Å": 0.29, "beyond": 0.08}, "localised_orbitals": [{"eV": 1.6, "spin": "both", "filling": 0.0, "share_on_the_near_atoms": 0.78, "largest_shares": {"C3": 0.31, "N283": 0.28, "Si17": 0.06, "C32": 0.05}}], "included_correction_for_periodic_images_eV": 0.11}, {"charge": "0", "net_spin_moment_mu_B": 1, "atoms": [{"atom": "N283", "bonds_angstrom": {"C3": 1.407, "Si214": 1.734}, "bond_angles_degrees": [124.7], "iao_charge": -0.6}], "new_bonds_angstrom": {"C3–N283": 1.41, "Si214–N283": 1.73}, "largest_move_of_a_host_atom_angstrom": {"within 5 Å": 0.05, "beyond": 0.03}, "hirshfeld_spins": {"N283": 0.56, "C3": 0.11}, "hyperfine_couplings_MHz": [{"atom": "Si17", "isotope": "Si-29", "isotropic": -122.0, "principal_values": [-142.9, -113.1, -110.0]}, {"atom": "N283", "isotope": "N-14", "isotropic": 26.0, "principal_values": [-7.4, -6.8, 92.2]}, {"atom": "Si20", "isotope": "Si-29", "isotropic": -32.6, "principal_values": [-42.2, -28.4, -27.2]}, {"atom": "C32", "isotope": "C-13", "isotropic": 26.3, "principal_values": [22.7, 22.8, 33.3]}], "localised_orbitals": [{"eV": 0.29, "spin": "down", "filling": 1.0, "share_on_the_near_atoms": 0.73, "largest_shares": {"N283": 0.28, "C3": 0.15, "O271": 0.07, "C14": 0.06}}, {"eV": 2.52, "spin": "down", "filling": 0.0, "share_on_the_near_atoms": 0.84, "largest_shares": {"N283": 0.48, "C3": 0.11, "Si17": 0.07}}], "included_correction_for_periodic_images_eV": 0.0, "near_atoms_angstrom": {"N283": [0.0, 0.0, 0.0], "C3": [0.25, 0.41, 1.32], "Si214": [-1.47, 0.3, -0.87], "Si17": [-0.13, -1.36, 1.98], "O261": [-1.06, 1.23, -2.12], "H187": [1.08, -2.55, 0.29], "O271": [-2.52, 1.2, 0.0], "O242": [-2.24, -1.11, -1.25], "Si18": [-0.97, 1.66, 2.07], "Si20": [2.03, 0.9, 1.82], "O273": [1.2, 2.33, -1.29], "C13": [-1.83, -1.88, 1.42], "C2": [1.16, -2.56, 1.39], "O275": [2.62, -0.05, -1.87], "C14": [-2.66, 1.13, 1.43], "O260": [0.49, -1.35, -2.89], "Si208": [0.25, 2.07, -2.59]}}, {"charge": "−1", "net_spin_moment_mu_B": 0, "atoms": [{"atom": "N283", "bonds_angstrom": {"C3": 1.505, "Si214": 1.682, "Si17": 1.913}, "bond_angles_degrees": [63.5, 121.0, 125.7], "iao_charge": -0.93}], "new_bonds_angstrom": {"C3–N283": 1.5, "Si17–N283": 1.91, "Si214–N283": 1.68}, "largest_move_of_a_host_atom_angstrom": {"within 5 Å": 0.29, "beyond": 0.05}, "localised_orbitals": [{"eV": 0.74, "spin": "both", "filling": 1.0, "share_on_the_near_atoms": 0.71, "largest_shares": {"N283": 0.26, "C3": 0.16, "O271": 0.06, "Si18": 0.06}}, {"eV": 1.51, "spin": "both", "filling": 1.0, "share_on_the_near_atoms": 0.78, "largest_shares": {"N283": 0.38, "C3": 0.17, "C32": 0.08, "Si17": 0.06}}], "included_correction_for_periodic_images_eV": 0.1}], "higher_forms_with_the_passivant": {"charge +1": {"HSE06": [{"eV_higher": 0.02, "net_spin_moment_mu_B": 2, "new_bonds_angstrom": {"C3–N283": 1.31, "Si214–N283": 1.76}}], "r²SCAN": [{"eV_higher": 0.14, "net_spin_moment_mu_B": 0, "new_bonds_angstrom": {"C3–N283": 1.33, "Si17–N283": 2.06, "Si214–N283": 1.81}}, {"eV_higher": 0.35, "net_spin_moment_mu_B": 0, "new_bonds_angstrom": {"C3–N283": 1.3, "Si214–N283": 1.71}}, {"eV_higher": 0.44, "net_spin_moment_mu_B": 0, "new_bonds_angstrom": {"C3–N283": 1.31, "Si18–N283": 1.93, "Si214–N283": 1.79}, "broken_bonds_angstrom": {"C3–Si18": 2.29}}]}}, "charges_tried_and_not_held_with_the_passivant": {"r²SCAN": {"+3": "a hole lay in the stack's own filled states, wholly or in part", "+2": "a hole lay in the stack's own filled states, wholly or in part"}}, "run_times": ["r²SCAN relaxation in our DFT code, 27 runs (281 to 282 atoms): 48 to 423 s each on 16 vCPUs (AMD EPYC, Intel Xeon).", "search of the defect's forms with the learned potential PET-MAD, 4 runs (281 to 282 atoms): 319 to 507 s each on 16 vCPUs (AMD EPYC, Intel Xeon).", "r²SCAN single point with a search for lower states in our DFT code, 7 runs (281 to 282 atoms): 100 to 412 s each on 16 vCPUs (AMD EPYC, Intel Xeon).", "r²SCAN rough single points on the proposed forms in our DFT code, 6 runs (281 to 282 atoms): 28 to 105 s each on 16 vCPUs (AMD EPYC, AMD EPYC 9755, Intel Xeon).", "relaxations with a learned potential, and not DFT, 15 runs (281 to 282 atoms): 7 to 14 s each on one shared H100.", "HSE06 relaxation in our DFT code (282 atoms): 221 s on 16 vCPUs (AMD EPYC).", "HSE06 single point with a search for lower states in our DFT code, 6 runs (281 to 282 atoms): 29 to 62 s each on one H200.", "HSE06 relaxation in our DFT code, 5 runs (281 atoms): 13 to 28 s each on one H200.", "HISS single point with a search for lower states in our DFT code, 5 runs (281 to 282 atoms): 44 to 56 s each on one H200.", "TASK single point with a search for lower states in our DFT code, 5 runs (281 to 282 atoms): 84 to 288 s each on 16 vCPUs (AMD EPYC, Intel Xeon).", "r²SCAN relaxation in our DFT code, 21 runs (282 atoms): 12 to 26 s each on one H100.", "r²SCAN single point with a search for lower states in our DFT code, 3 runs (282 atoms): 12 to 28 s each on one H100.", "HSE06 relaxation in our DFT code, 4 runs (282 atoms): 16 to 30 s each on one H100.", "HSE06 single point with a search for lower states in our DFT code, 3 runs (282 atoms): 32 to 46 s each on one H100.", "HISS single point with a search for lower states in our DFT code, 3 runs (282 atoms): 51 to 61 s each on one H100.", "TASK single point with a search for lower states in our DFT code, 3 runs (282 atoms): 13 to 15 s each on one H100."]}